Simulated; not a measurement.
{"material": "amorphous B₀.₇Al₀.₃O₁.₅ on monolayer WS₂", "family": "amorphous insulators on monolayer channels", "design": {"channel": "WS2", "host": "B", "guest": "Al", "share": 0.3, "nitrogen": 0}, "what": "one periodic stack of amorphous B₀.₇Al₀.₃O₁.₅ and monolayer WS₂, with two interfaces", "formula": "Al17W12B39H8O88S24", "method": "A stack is periodic, with one perfect trigonal prismatic sheet of 12 formula units between the two faces of a film of the insulator. The film was melted and quenched alone by the learned potential PET-MAD, with every mass set to 25 u, and four hydrogens on each face, which extra anions balance (two H₂O in an oxide). Restraints kept it within 21 Å, the anions apart, and each hydrogen on an anion near its face. That potential, with D3's dispersion, laid the sheet on the film and set the stack's height. Then r²SCAN+rVV10 relaxed its atoms for up to about eight steps at Γ, and r²SCAN at one other k-point lined up the sheet and the film's middle by the potentials at their atoms. The insulator's edges are medians over 6 cells of the glass alone, which PET-MAD quenched and r²SCAN relaxed. They are from PBE0 with 1/ε∞ of exact exchange, in one snapshot of PET-MAD's zero-point and 300 K vibrations. The sheet is cut from the 2H crystal, as r²SCAN+rVV10 relaxes that. Its edges are the free sheet's in HSE06, each moved as spin–orbit coupling moves r²SCAN's. The code is our DFT code, but for the crystal, the spin–orbit shifts and the glass's ε∞, which are VASP's.", "check_against_measurements": {"summary": "This method failed its check, against 20 barriers for holes by photoemission on MoS₂ and WS₂ of one or more layers. A change of insulator was 1.31 eV off (root mean square), where 0.5 was allowed and predicting no change gives 1.28. The values were 1.0 eV off, and the worst, one each of TiO₂ and ZnO, 2.5 eV. Three changes of channel on silica were 0.95 eV off, against 0.57. Six conduction edges by internal photoemission were from 0.4 eV too low to 1.4 eV too high. These figures are from before hydrogen was tethered to the anions in the melt. The channel's gap, which the barrier for electrons subtracts, is unchecked, as are the density, the permittivity and the bonds.", "properties": {}}, "caveats": ["The barriers rest on the dipoles of the film's faces, which the potential and the assumed amount of hydrogen set, and the standard errors leave that out. The potential feels no long-range field, and nothing keeps a film unpolarised. So a stack's barriers are for the film's middle, between faces whose own can differ by 2 eV. An insulator that is grown on a sheet may meet it quite differently, and its screening of the sheet's gap isn't included.", "A stack has a gap if r²SCAN gives it over 0.3 eV at its one k-point. The others are averaged in, and the mean is unsound if they are the majority.", "By our own rule, a cell is partly crystallised if its cations' strongest Bragg peak is over half a perfect crystal's. Glassy ones have 0.15 to 0.4 of it, and some lie between.", "The hybrid's gaps of these glasses can miss those of real films by about 2 eV either way. Silica's is 9.9 eV against a measured 8.9 (Afanas'ev and Stesmans, 2000).", "The quick quench leaves defects in some films, such as molecules of water, or silicon with under four anions."], "this_stack": {"electron_barrier_ev": 2.487, "hole_barrier_ev": 4.67, "r2scan_gap_at_one_k_point_ev": 2.478}, "mean_of_all_stacks": {"electron_barrier_ev": 2.328, "hole_barrier_ev": 4.826, "percent_with_a_gap": 100.0}, "partly_crystallised": false, "strongest_bragg_peak_of_the_cations": 0.245, "closest_pair_across_without_hydrogen": {"atoms": "S–O", "angstrom": 2.94}, "hydrogens_on_no_anion": 0, "oxygens_with_two_or_more_hydrogens": 1, "quench_ps": 14.7, "structure_from_learned_potential": {"lattice_angstrom": [[10.97, 0.0, 0.0], [-5.485, 9.5, 0.0], [0.0, 0.0, 26.159]], "sites_fractional": [["W", 0.1509, 0.6608, 0.0748], ["S", 0.8182, 0.3279, 0.0145], ["S", 0.8185, 0.3275, 0.1341], ["W", 0.3185, 0.9953, 0.0752], ["S", 0.9851, 0.6614, 0.0148], ["S", 0.9849, 0.6619, 0.1345], ["W", 0.1519, 0.1616, 0.0743], ["S", 0.8177, 0.8267, 0.0144], ["S", 0.8181, 0.8289, 0.134], ["W", 0.3191, 0.4951, 0.0746], ["S", 0.986, 0.1621, 0.014], ["S", 0.9847, 0.1614, 0.1337], ["W", 0.4854, 0.8277, 0.0748], ["S", 0.153, 0.4958, 0.0146], ["S", 0.1519, 0.4946, 0.1343], ["W", 0.4853, 0.328, 0.0745], ["S", 0.1525, 0.9946, 0.0148], ["S", 0.1513, 0.9952, 0.1342], ["W", 0.6513, 0.6611, 0.0745], ["S", 0.3191, 0.3285, 0.0146], ["S", 0.3186, 0.3279, 0.1342], ["W", 0.8191, 0.9947, 0.0735], ["S", 0.4849, 0.6618, 0.0148], ["S", 0.4855, 0.6619, 0.1345], ["W", 0.6521, 0.1613, 0.0744], ["S", 0.318, 0.8287, 0.0162], ["S", 0.3181, 0.8281, 0.1341], ["W", 0.8188, 0.4947, 0.0745], ["S", 0.4848, 0.1607, 0.0149], ["S", 0.486, 0.1618, 0.1342], ["W", 0.9847, 0.8279, 0.0744], ["S", 0.6522, 0.4948, 0.0147], ["S", 0.6519, 0.4946, 0.1342], ["W", 0.9856, 0.3284, 0.0741], ["S", 0.6505, 0.9941, 0.0143], ["S", 0.6541, 0.9953, 0.1331], ["O", 0.2457, 0.4925, 0.7711], ["B", 0.2871, 0.88, 0.9023], ["O", 0.4654, 0.9917, 0.4172], ["B", 0.5836, 0.4726, 0.6628], ["O", 0.0931, 0.0427, 0.3203], ["O", 0.4714, 0.645, 0.462], ["O", 0.8561, 0.2679, 0.8646], ["O", 0.2178, 0.7605, 0.3576], ["B", 0.9534, 0.2309, 0.8563], ["O", 0.3549, 0.7838, 0.5756], ["O", 0.7893, 0.0745, 0.5045], ["O", 0.3068, 0.05, 0.3398], ["Al", 0.6182, 0.0082, 0.382], ["B", 0.0564, 0.7856, 0.5942], ["Al", 0.7716, 0.3545, 0.3922], ["O", 0.5386, 0.3772, 0.625], ["B", 0.4414, 0.9693, 0.4704], ["B", 0.3047, 0.7516, 0.5256], ["O", 0.4576, 0.8396, 0.8251], ["O", 0.7609, 0.1068, 0.2828], ["O", 0.96, 0.2096, 0.4392], ["O", 0.2275, 0.0161, 0.2545], ["O", 0.2236, 0.479, 0.4527], ["O", 0.0595, 0.457, 0.712], ["O", 0.915, 0.868, 0.8947], ["Al", 0.0596, 0.8598, 0.8607], ["B", 0.4981, 0.7779, 0.7882], ["B", 0.7598, 0.3912, 0.5112], ["O", 0.9092, 0.9302, 0.4913], ["O", 0.0588, 0.6006, 0.779], ["O", 0.1664, 0.0544, 0.8639], ["O", 0.536, 0.7451, 0.891], ["O", 0.6174, 0.3628, 0.3637], ["Al", 0.8596, 0.0208, 0.4431], ["O", 0.1294, 0.234, 0.619], ["O", 0.9786, 0.4909, 0.8996], ["B", 0.4534, 0.6573, 0.2699], ["Al", 0.1354, 0.0756, 0.6284], ["O", 0.2236, 0.2405, 0.4887], ["O", 0.4838, 0.3642, 0.2908], ["O", 0.7136, 0.5677, 0.762], ["O", 0.4991, 0.4222, 0.7109], ["O", 0.5698, 0.7516, 0.5408], ["O", 0.6113, 0.4784, 0.4386], ["O", 0.556, 0.5376, 0.52], ["O", 0.6792, 0.6466, 0.8674], ["O", 0.1513, 0.5194, 0.3434], ["O", 0.1713, 0.2245, 0.3821], ["B", 0.4402, 0.7622, 0.6903], ["B", 0.0055, 0.9701, 0.7324], ["O", 0.1909, 0.0091, 0.4756], ["B", 0.562, 0.3115, 0.3108], ["O", 0.1461, 0.81, 0.9069], ["O", 0.5043, 0.9812, 0.2196], ["B", 0.5896, 0.4568, 0.4912], ["Al", 0.8764, 0.2611, 0.4911], ["Al", 0.75, 0.561, 0.8311], ["B", 0.8609, 0.3966, 0.8721], ["O", 0.2734, 0.2387, 0.782], ["O", 0.8564, 0.9828, 0.5741], ["O", 0.9234, 0.5696, 0.7043], ["O", 0.7451, 0.1918, 0.3654], ["B", 0.1757, 0.452, 0.7252], ["Al", 0.8332, 0.6616, 0.7063], ["B", 0.3922, 0.2948, 0.8135], ["B", 0.0124, 0.546, 0.7308], ["B", 0.1516, 0.4901, 0.4984], ["O", 0.5945, 0.7459, 0.2709], ["O", 0.7066, 0.9388, 0.4099], ["O", 0.3694, 0.8186, 0.9089], ["B", 0.1817, 0.1085, 0.5029], ["O", 0.5979, 0.231, 0.2866], ["B", 0.9338, 0.6655, 0.5098], ["B", 0.9525, 0.9825, 0.54], ["B", 0.172, 0.3629, 0.635], ["O", 0.4883, 0.487, 0.3657], ["O", 0.3996, 0.5225, 0.2874], ["Al", 0.5861, 0.0689, 0.2739], ["B", 0.0887, 0.0891, 0.3686], ["O", 0.3438, 0.8328, 0.4836], ["O", 0.9583, 0.313, 0.3155], ["B", 0.5733, 0.4737, 0.7556], ["B", 0.2094, 0.0375, 0.3047], ["O", 0.3003, 0.7006, 0.681], ["O", 0.4854, 0.1467, 0.6045], ["Al", 0.1455, 0.2864, 0.4399], ["O", 0.3603, 0.0254, 0.8925], ["O", 0.4898, 0.8012, 0.7391], ["O", 0.6166, 0.3617, 0.513], ["O", 0.6539, 0.0148, 0.5804], ["O", 0.3614, 0.6965, 0.2508], ["B", 0.1806, 0.4549, 0.8172], ["O", 0.325, 0.1842, 0.6551], ["Al", 0.2145, 0.6482, 0.622], ["O", 0.9332, 0.6873, 0.8306], ["Al", 0.2672, 0.2453, 0.7102], ["B", 0.4533, 0.801, 0.8751], ["O", 0.0949, 0.0599, 0.55], ["O", 0.698, 0.5967, 0.6621], ["B", 0.0537, 0.7112, 0.8009], ["O", 0.1993, 0.6163, 0.5202], ["Al", 0.3538, 0.9317, 0.36], ["O", 0.2291, 0.5412, 0.8575], ["O", 0.1026, 0.0798, 0.7], ["B", 0.5898, 0.6943, 0.8544], ["O", 0.1525, 0.8454, 0.8049], ["O", 0.9207, 0.4785, 0.362], ["O", 0.7579, 0.4171, 0.8546], ["B", 0.5677, 0.4441, 0.3908], ["B", 0.3072, 0.1025, 0.8731], ["O", 0.0942, 0.9031, 0.6224], ["O", 0.513, 0.415, 0.8015], ["B", 0.7672, 0.0232, 0.553], ["O", 0.0433, 0.3749, 0.5151], ["B", 0.5324, 0.6454, 0.5082], ["O", 0.5068, 0.9568, 0.3277], ["O", 0.9579, 0.1157, 0.8694], ["O", 0.5567, 0.6967, 0.8037], ["O", 0.3975, 0.2393, 0.8588], ["O", 0.2202, 0.3793, 0.6923], ["B", 0.3553, 0.6008, 0.4344], ["Al", 0.5999, 0.1464, 0.5587], ["Al", 0.0934, 0.1385, 0.8228], ["Al", 0.0233, 0.8887, 0.453], ["O", 0.0846, 0.6848, 0.6091], ["O", 0.9943, 0.0072, 0.7809], ["O", 0.988, 0.771, 0.5473], ["B", 0.4561, 0.4587, 0.3143], ["O", 0.5131, 0.0701, 0.503], ["O", 0.9912, 0.9872, 0.4037], ["O", 0.9542, 0.7103, 0.4599], ["B", 0.2344, 0.6493, 0.3643], ["B", 0.0082, 0.4402, 0.3405], ["Al", 0.5331, 0.8287, 0.5909], ["O", 0.3514, 0.6663, 0.3919], ["O", 0.8607, 0.5298, 0.5239], ["B", 0.8252, 0.2033, 0.3191], ["O", 0.7695, 0.2855, 0.5429], ["O", 0.5363, 0.7891, 0.6531], ["O", 0.1897, 0.4787, 0.6131], ["O", 0.7929, 0.3451, 0.4573], ["O", 0.9271, 0.8382, 0.7156], ["B", 0.4517, 0.2336, 0.6276], ["O", 0.0755, 0.3102, 0.822], ["H", 0.2652, 0.6217, 0.2539], ["H", 0.4315, 0.8847, 0.2247], ["H", 0.6277, 0.841, 0.2596], ["H", 0.155, 0.011, 0.2323], ["H", 0.9119, 0.9568, 0.892], ["H", 0.1598, 0.5207, 0.8844], ["H", 0.8183, 0.7862, 0.8899], ["H", 0.9964, 0.586, 0.9041]]}, "structure_after_r2scan": {"lattice_angstrom": [[10.97, 0.0, 0.0], [-5.485, 9.5, 0.0], [0.0, 0.0, 26.159]], "sites_fractional": [["W", 0.139, 0.7033, 0.0728], ["S", 0.8058, 0.3705, 0.0122], ["S", 0.8061, 0.3699, 0.1322], ["W", 0.3061, 0.0376, 0.0731], ["S", 0.9723, 0.7029, 0.0126], ["S", 0.9721, 0.7034, 0.1326], ["W", 0.1393, 0.2038, 0.0724], ["S", 0.8055, 0.8694, 0.0123], ["S", 0.8057, 0.8709, 0.1322], ["W", 0.3063, 0.5372, 0.0727], ["S", 0.9735, 0.2043, 0.0118], ["S", 0.9723, 0.2036, 0.132], ["W", 0.4736, 0.8707, 0.0728], ["S", 0.1406, 0.5379, 0.0125], ["S", 0.1387, 0.5361, 0.1325], ["W", 0.4727, 0.3703, 0.0726], ["S", 0.1397, 0.0367, 0.0125], ["S", 0.1384, 0.0368, 0.1326], ["W", 0.6389, 0.7034, 0.0725], ["S", 0.3064, 0.3706, 0.0125], ["S", 0.3059, 0.3701, 0.1326], ["W", 0.8064, 0.0374, 0.0717], ["S", 0.4724, 0.7038, 0.0128], ["S", 0.473, 0.7037, 0.1328], ["W", 0.6394, 0.2037, 0.072], ["S", 0.3063, 0.8713, 0.0139], ["S", 0.306, 0.8702, 0.1328], ["W", 0.8056, 0.5367, 0.0725], ["S", 0.4719, 0.2035, 0.0125], ["S", 0.4737, 0.2041, 0.1327], ["W", 0.9723, 0.8699, 0.0724], ["S", 0.639, 0.5368, 0.0124], ["S", 0.6392, 0.5369, 0.1326], ["W", 0.9729, 0.3704, 0.072], ["S", 0.6387, 0.0365, 0.0119], ["S", 0.6417, 0.0389, 0.1317], ["O", 0.2576, 0.4943, 0.7658], ["B", 0.2992, 0.8835, 0.9006], ["O", 0.4801, 0.0092, 0.4258], ["B", 0.6003, 0.4657, 0.6596], ["O", 0.0938, 0.0224, 0.3194], ["O", 0.4757, 0.6384, 0.4583], ["O", 0.8749, 0.2775, 0.8601], ["O", 0.2097, 0.7754, 0.3757], ["B", 0.9695, 0.2371, 0.8526], ["O", 0.3735, 0.7751, 0.5747], ["O", 0.8284, 0.068, 0.5162], ["O", 0.312, 0.0546, 0.3477], ["Al", 0.627, 0.0114, 0.3891], ["B", 0.0663, 0.788, 0.5952], ["Al", 0.7504, 0.3501, 0.4055], ["O", 0.5636, 0.3634, 0.6247], ["B", 0.4584, 0.9719, 0.4775], ["B", 0.3192, 0.7482, 0.5251], ["O", 0.4672, 0.845, 0.823], ["O", 0.7581, 0.1069, 0.2939], ["O", 0.9661, 0.196, 0.4439], ["O", 0.2392, 0.9778, 0.2631], ["O", 0.2315, 0.4611, 0.4521], ["O", 0.0693, 0.4586, 0.7083], ["O", 0.9284, 0.8719, 0.8911], ["Al", 0.0724, 0.8625, 0.8573], ["B", 0.5059, 0.7839, 0.7854], ["B", 0.7696, 0.3764, 0.5191], ["O", 0.9131, 0.8979, 0.4899], ["O", 0.0692, 0.6013, 0.7761], ["O", 0.1784, 0.0574, 0.8594], ["O", 0.5482, 0.7493, 0.8875], ["O", 0.5921, 0.3206, 0.3588], ["Al", 0.8681, 0.0073, 0.4502], ["O", 0.1489, 0.2378, 0.612], ["O", 0.9952, 0.4995, 0.895], ["B", 0.3845, 0.5928, 0.2756], ["Al", 0.1476, 0.0751, 0.6225], ["O", 0.2245, 0.2191, 0.4876], ["O", 0.4487, 0.3275, 0.2928], ["O", 0.7269, 0.5686, 0.7573], ["O", 0.5123, 0.4211, 0.7067], ["O", 0.5726, 0.7182, 0.5403], ["O", 0.6228, 0.422, 0.4347], ["O", 0.5503, 0.5081, 0.5084], ["O", 0.6901, 0.6511, 0.862], ["O", 0.1214, 0.5312, 0.3555], ["O", 0.1623, 0.2085, 0.3793], ["B", 0.4398, 0.7528, 0.6892], ["B", 0.0135, 0.9748, 0.7267], ["O", 0.191, 0.9886, 0.4733], ["B", 0.5298, 0.2706, 0.3079], ["O", 0.1575, 0.8114, 0.9029], ["O", 0.5142, 0.9169, 0.2313], ["B", 0.5939, 0.4243, 0.4889], ["Al", 0.8919, 0.2493, 0.4984], ["Al", 0.7621, 0.5652, 0.8273], ["B", 0.8773, 0.4049, 0.868], ["O", 0.2874, 0.2394, 0.7768], ["O", 0.8594, 0.9234, 0.577], ["O", 0.9502, 0.5894, 0.6991], ["O", 0.7436, 0.1963, 0.375], ["B", 0.1842, 0.4501, 0.7209], ["Al", 0.8456, 0.6669, 0.7021], ["B", 0.4047, 0.2971, 0.8091], ["B", 0.0291, 0.5538, 0.727], ["B", 0.1662, 0.4801, 0.4981], ["O", 0.5225, 0.6865, 0.269], ["O", 0.7098, 0.9402, 0.4202], ["O", 0.3827, 0.8236, 0.9075], ["B", 0.1806, 0.0863, 0.5023], ["O", 0.5622, 0.191, 0.2807], ["B", 0.9272, 0.6537, 0.5149], ["B", 0.955, 0.909, 0.5424], ["B", 0.1855, 0.3634, 0.6306], ["O", 0.4567, 0.4346, 0.3739], ["O", 0.344, 0.4697, 0.3023], ["Al", 0.5791, 0.0396, 0.2793], ["B", 0.0847, 0.0717, 0.3668], ["O", 0.3464, 0.8399, 0.487], ["O", 0.9328, 0.3399, 0.3179], ["B", 0.5861, 0.4753, 0.7514], ["B", 0.2149, 0.0197, 0.3094], ["O", 0.3016, 0.7059, 0.6791], ["O", 0.5071, 0.1283, 0.6119], ["Al", 0.1495, 0.2695, 0.4392], ["O", 0.3708, 0.0294, 0.8907], ["O", 0.4925, 0.8077, 0.7364], ["O", 0.6239, 0.3427, 0.5178], ["O", 0.6781, 0.9871, 0.5875], ["O", 0.2833, 0.619, 0.2565], ["B", 0.1964, 0.4595, 0.8129], ["O", 0.3389, 0.181, 0.6512], ["Al", 0.2266, 0.6499, 0.619], ["O", 0.9449, 0.6927, 0.8261], ["Al", 0.2792, 0.2437, 0.7055], ["B", 0.4652, 0.8062, 0.8731], ["O", 0.1013, 0.0348, 0.5495], ["O", 0.7113, 0.5926, 0.6574], ["B", 0.0656, 0.7146, 0.7971], ["O", 0.2247, 0.6125, 0.515], ["Al", 0.3596, 0.9393, 0.3716], ["O", 0.2452, 0.5491, 0.8522], ["O", 0.1121, 0.0825, 0.694], ["B", 0.6001, 0.6987, 0.8502], ["O", 0.1647, 0.8486, 0.8006], ["O", 0.8888, 0.4864, 0.3737], ["O", 0.7725, 0.4228, 0.8503], ["B", 0.5479, 0.3948, 0.3892], ["B", 0.3191, 0.1056, 0.8697], ["O", 0.1117, 0.9005, 0.6251], ["O", 0.5254, 0.4187, 0.7974], ["B", 0.7942, 0.9945, 0.5606], ["O", 0.0585, 0.3729, 0.5187], ["B", 0.5335, 0.623, 0.5029], ["O", 0.5044, 0.9491, 0.338], ["O", 0.9707, 0.1197, 0.8649], ["O", 0.5645, 0.7015, 0.7995], ["O", 0.4097, 0.242, 0.8545], ["O", 0.2265, 0.3751, 0.6881], ["B", 0.354, 0.5896, 0.4334], ["Al", 0.6268, 0.1236, 0.5693], ["Al", 0.1054, 0.1405, 0.8186], ["Al", 0.0277, 0.8681, 0.4479], ["O", 0.1012, 0.6878, 0.5969], ["O", 0.0073, 0.0133, 0.7754], ["O", 0.9667, 0.7725, 0.5537], ["B", 0.4136, 0.4094, 0.3217], ["O", 0.5465, 0.0541, 0.5123], ["O", 0.9905, 0.9706, 0.4027], ["O", 0.9647, 0.6944, 0.4662], ["B", 0.2167, 0.6566, 0.3758], ["B", 0.9786, 0.4568, 0.3494], ["Al", 0.5454, 0.8001, 0.5912], ["O", 0.3386, 0.6632, 0.396], ["O", 0.8584, 0.5232, 0.5333], ["B", 0.8143, 0.2147, 0.3264], ["O", 0.7861, 0.2757, 0.552], ["O", 0.5279, 0.749, 0.6532], ["O", 0.2027, 0.4814, 0.6107], ["O", 0.8081, 0.3373, 0.4673], ["O", 0.9284, 0.8438, 0.7098], ["B", 0.4708, 0.2207, 0.6288], ["O", 0.0933, 0.3152, 0.8187], ["H", 0.1895, 0.5424, 0.2629], ["H", 0.4135, 0.8611, 0.2277], ["H", 0.5354, 0.772, 0.2518], ["H", 0.1695, 0.9618, 0.2376], ["H", 0.9264, 0.9613, 0.89], ["H", 0.1775, 0.5298, 0.8797], ["H", 0.8312, 0.7911, 0.8871], ["H", 0.0125, 0.5937, 0.9017]]}, "definitions": "The barrier for holes is the channel's valence edge less the insulator's, and that for electrons is the insulator's conduction edge less the channel's. By our own rule, the glass's valence edge passes over one filled level for every 20 anions, which in oxides usually puts it 0.2 to 0.7 eV under the highest, and with nitrogen can put it further. Its conduction edge passes over up to as many empty levels that are spread over fewer than ten atoms.", "run_times": ["r²SCAN and HSE06 on the channel in our DFT code, 2 runs (3 to 12 atoms): 22 to 28 s each on 16 vCPUs (AMD EPYC, Intel Xeon).", "melt, quench and vibrations of the glass with PET-MAD, 6 runs (125 atoms): 2,327 to 3,425 s each on 4 vCPUs (AMD EPYC).", "r²SCAN relaxation of the glass in our DFT code, 6 runs (125 atoms): 206 to 721 s each on 16 vCPUs (AMD EPYC, Intel Xeon).", "levels of the glass in our DFT code, once with HSE06 and twice with dielectric-dependent PBE0, 6 runs (125 atoms): 221 to 334 s each on 16 vCPUs (AMD EPYC).", "melt and quench of the film with PET-MAD, 16 runs (152 atoms): 1,236 to 3,386 s each on 4 vCPUs (AMD EPYC, Intel Xeon).", "relaxation of the sheet on the film with PET-MAD and D3, 16 runs (188 atoms): 321 to 999 s each on 4 vCPUs (AMD EPYC, Intel Xeon).", "r²SCAN+rVV10 relaxation of the stack in our DFT code, 16 runs (188 atoms): 51 to 105 s each on 16 vCPUs (AMD EPYC)."]}